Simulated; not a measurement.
{"formula": "Ca2ScInO", "space_group": "P4/mmm", "property": "relaxed structure and formation energy", "method": {"name": "r²SCAN", "program": "dft", "known_error": "On compounds other than oxides and halides in our tests, it missed measured formation enthalpies by 0.06 eV per atom and volumes by 1.6% on average. Its competing phases and elements may have used any of our builds. Put on one zero, their energies agreed within 0.13 meV per atom in nine of ten, but about one magnetic run in fifty ended in another state."}, "notes": ["A learned potential took the relaxation's first steps, and DFT finished it. No distortion of lower symmetry was looked for, except any that an order of spins or orbitals brings, so the crystal may be unstable against one.", "The hull is built from a list of measured and predicted phases of these elements, in the same method. Most of those were relaxed by a learned potential and then loosely by DFT, which in a few left the potential's cell as it was.", "In our tests the cohesive energies of 22 transition metals missed by 0.4 eV per atom on average, and a compound carries its elements' errors in proportion.", "The states at the Fermi level are averaged over about 0.1 eV.", "Our list of phases has no other structure of this formula, so none was compared."], "caution": "Some of these results are doubtful; see the notes after them.", "structure": {"cell": {"a": 4.763, "c": 4.58}, "sites": [["Ca", "2e", 0, 0.5, 0.5], ["Sc", "1a", 0, 0, 0], ["In", "1c", 0.5, 0.5, 0], ["O", "1b", 0, 0, 0.5]], "relaxed_in": "r²SCAN", "before_relaxation": {"source": "a calculated one from the Alexandria database", "space_group": "P4/mmm", "cell": {"a": 4.825, "c": 4.563}, "sites": [["Ca", "2e", 0, 0.5, 0.5], ["Sc", "1a", 0, 0, 0], ["In", "1c", 0.5, 0.5, 0], ["O", "1b", 0, 0, 0.5]]}}, "values": {"formation_energy_eV_per_atom": -1.547, "energy_above_hull_meV_per_atom": 43, "cohesive_energy_eV_per_atom": 4.23, "band_gap_eV": 0.0, "states_at_fermi_level_per_eV_per_atom": 0.13, "unenhanced_sommerfeld_coefficient_mJ_per_K2_per_mol_of_atoms": 0.31, "density_g_per_cm3": 4.09, "volume_Å3_per_atom": 20.78, "magnetic_order": "none", "dimensions_of_bonding": 3, "is_polar": false, "nearest_neighbours_Å": {"Sc–O": 2.29, "Ca–O": 2.38, "Ca–In": 3.3}, "neighbours": {"Ca": "2 O at 2.38 Å (180° apart), 4 Sc at 3.30 Å and 4 In at 3.30 Å", "Sc": "2 O at 2.29 Å (180° apart), 8 Ca at 3.30 Å and 4 In at 3.37 Å", "In": "8 Ca at 3.30 Å and 4 Sc at 3.37 Å [cuboctahedron]", "O": "2 Sc at 2.29 Å and 4 Ca at 2.38 Å [OSc₂Ca₄ octahedron]"}, "shortest_distances_of_other_pairs_Å": {"Ca–Ca": 3.37}, "lowest_mixture_of_other_formulas": [{"formula": "Ca7In3O2", "space_group": "Cmmm", "share_of_atoms": 0.3, "formation_energy_eV_per_atom": -1.414, "structure_is_by_analogy": true}, {"formula": "Ca8In3", "space_group": "P-1", "share_of_atoms": 0.275, "formation_energy_eV_per_atom": -0.423, "structure_is_from": "the Materials Project"}, {"formula": "Sc3InO", "space_group": "Pm-3m", "share_of_atoms": 0.25, "formation_energy_eV_per_atom": -1.612, "structure_is_from": "OQMD"}, {"formula": "CaSc2O4", "space_group": "Pnma", "share_of_atoms": 0.175, "formation_energy_eV_per_atom": -3.692, "structure_is_from": "the Materials Project"}], "energy_above_that_mixture_meV_per_atom": 43}, "notes_on_the_results": {"notes": ["The formation energy is relative to fcc Ca, hcp Sc (ferromagnetic in r²SCAN, unlike the real metal; the moments lower that metal by about 40 meV per Sc atom), tetragonal In and O₂ molecules.", "No lower state came from starting with parallel or opposed spins. The first, coarse run had moments, which died in the relaxation.", "It has no gap, as the valence and conduction bands overlap, by at least 0.26 eV.", "Its bands, in r²SCAN, touch or overlap only slightly, and that functional can close a real gap."]}, "run_times": {"relaxation_and_ground_state": ["The learned potential PET-MAD, first guess at the structure, which DFT may not use (5 atoms): 11 s on 4 vCPUs (AMD EPYC).", "r²SCAN single point, 11 runs: from 6 s (5 atoms, 320 k-points, light settings) to 15 s (10 atoms, 160 k-points, spin-polarised, light settings) on 4 vCPUs (AMD EPYC), summing to 1.7 min.", "r²SCAN relaxation, 2 runs (5 atoms, 360 k-points, spin-polarised, 5 steps): 19 s each on 4 vCPUs (AMD EPYC).", "r²SCAN single point with band energies, 3 runs (5 atoms, 384 k-points): from 6 s (bands at 9 k-points) to 11 s (bands at 209 k-points) on 4 vCPUs (AMD EPYC), summing to 23 s.", "r²SCAN single point with band energies (5 atoms, 384 k-points, bands at 632 k-points): 6 s on 16 vCPUs (AMD EPYC).", "Together these used 13 vCPU-minutes."]}}